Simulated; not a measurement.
{"formula": "La3Ir2Pd2Si4", "space_group": "Immm", "property": "electric field gradients and quadrupole couplings", "method": {"name": "r²SCAN", "program": "our DFT code", "known_error": "These runs use's own PAW data, which differ from the ground state's."}, "notes": ["The gradients are for atoms at rest. Vzz is the tensor's principal value of largest size. A coupling is the size of eQVzz/h, for the isotope's tabulated quadrupole moment Q (Stone, IAEA, INDC(NDS)-0833, 2021). A site's number counts its element's sites in the structure's order.", "Spin–orbit coupling is left out, which can move the gradients at and beside Ir. In our tests it moved some heavy elements' by next to nothing, and Bi's in Bi₂Se₃ by over half."], "values": {"sites": {"La1": {"Vzz_1e21_V_per_m2": 6.16, "asymmetry": 0.21, "isotope": "139La", "quadrupole_coupling_size_MHz": 30.7, "highest_NQR_line_MHz": 6.55}, "La2": {"Vzz_1e21_V_per_m2": 6.97, "asymmetry": 0.22, "isotope": "139La", "quadrupole_coupling_size_MHz": 34.7, "highest_NQR_line_MHz": 7.41}, "Ir": {"Vzz_1e21_V_per_m2": -0.57, "asymmetry": 0.19, "Vzz_axis": "along a", "isotope": "191Ir", "quadrupole_coupling_size_MHz": 11.2, "highest_NQR_line_MHz": 5.63}, "Pd": {"Vzz_1e21_V_per_m2": 20.0, "asymmetry": 0.04, "isotope": "105Pd", "quadrupole_coupling_size_MHz": 319, "highest_NQR_line_MHz": 95.7}, "Si1": {"Vzz_1e21_V_per_m2": 1.24, "asymmetry": 0.77}, "Si2": {"Vzz_1e21_V_per_m2": -1.16, "asymmetry": 0.4}}}, "structure": {"cell": {"a": 4.161, "b": 4.208, "c": 25.073}, "sites": [["La", "2a", 0, 0, 0], ["La", "4j", 0.5, 0, 0.3534], ["Ir", "4i", 0, 0, 0.2495], ["Pd", "4j", 0.5, 0, 0.1005], ["Si", "4i", 0, 0, 0.4523], ["Si", "4j", 0.5, 0, 0.2003]], "relaxed_in": "r²SCAN", "starting_structure": "a calculated one from the Open Quantum Materials Database"}, "ground_state": {"method": "r²SCAN", "program": "our DFT code", "energy_above_hull_meV_per_atom": 0, "magnetic_order": "none"}, "notes_on_the_results": {"notes": ["By Löwdin's projections in our DFT code, Ir's d orbitals hold 8.06 electrons, and dxy + dx²−y² − (dxz + dyz)/2 − dz² is +0.11, with z along the axis of Vzz. These counts move charge from anions to cations, so they compare only between sites with like neighbours, and to about 0.03 electron. A positive imbalance makes Vzz more positive, but uneven p orbitals, which aren't counted, often outweigh it.", "The gradient at Pd is what is left of large parts that cancel. In our repeats of gradients over 0.3 × 10²¹ V/m² that passed our other checks, our DFT code's and VASP's sizes differed by over a quarter at 3 of 36 sites of Pd.", "The gradient at Ir is less sure than the known error says.", "At La1, La2, Pd, Si1 and Si2, a coarser mesh of k-points may change the gradient by up to a quarter, or by 0.04 × 10²¹ V/m² where it is small."]}, "run_times": {"this_property": ["Our DFT code, r²SCAN single point with electric field gradients (11 atoms, 880 k-points): 53 s on 4 vCPUs (Intel Xeon).", "Our DFT code, r²SCAN single point with electric field gradients on a coarser k-mesh as a check (11 atoms, 400 k-points): 51 s on 4 vCPUs (Intel Xeon).", "Our DFT code, r²SCAN single point (11 atoms, 400 k-points): 39 s on 4 vCPUs (AMD EPYC).", "Together these used 9.5 vCPU-minutes."]}}